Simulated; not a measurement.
{"step": "Al(C2H5)3* + RhCl(CO)2* → Al(C2H5)3Cl* + Rh(CO)2*", "face": "RhAl(110)", "about": "Part of a network of reactions for the thermal atomic layer deposition of RhAl on itself. The slab was cut from the crystal at rev-vdW-DF2's lattice (a = 2.990 Å), and is 6.4 Å thick, with its lowest 50% of atoms held and Al and Rh outermost. In rev-vdW-DF2 it had the lowest surface energy of 8 endings of 5 low-index faces that aren't polar, each in its smallest cell, at chemical potentials midway between those of the film's equilibria with its two neighbouring solids. In rev-vdW-DF2's tests of this slab with Cl, CO and an adatom, a finer k-mesh than the energies' moved an energy of adsorption by up to 0.04 eV (2.3%), a wider cell (where the site was the same) by 0.009 eV (0.5%), and more held layers by 0.06 eV (3.7%), where the percentages are of those energies' mean size.", "method": "Plane-wave PAW DFT in our DFT code. rev-vdW-DF2 made the structures and vibrations, from starts that learned potentials proposed, and r²SCAN+rVV10, optB88-vdW and RPBE are single points on those structures. optB88-vdW is close kin to rev-vdW-DF2, so their agreement shows little, and RPBE has no dispersion, so it binds large fragments too weakly. A star marks what is adsorbed. Each fragment is alone in its cell on a clean face, where a film that grows is crowded and rough. Energies are electronic, with no zero-point energy unless they say so. The slab is Al56Rh56, with its lowest 56 atoms held, in a cell of 1.77 nm² by 25 Å, with a dipole correction. Its k-mesh is 2×2 shifted for structures and 2×2 shifted for energies, which are extrapolated from a Gaussian smearing of 0.2 eV. Each energy had a search for lower electronic states. rev-vdW-DF2's also tested for a magnet, and the other methods have spin only where it found one. Wavenumbers are with the slab held still, so by the reduced mass the stretch of a bond to one of its atoms is too low, by up to about half where that atom is much the lighter. Reactants and products are each at their lowest found, and apart, from runs that aren't among those timed here. For a metal complex that any cycle doses, a whole silane, H2, O2, O3 and N2O, that is only among the forms in which it lands from the gas. Atoms count as bonded within 1.22 times the sum of their covalent radii plus 0.1 Å, and hollows of different stacking aren't told apart.", "search": "The learned potential PET-MAD began 36 scans and 80 guesses with the bonds half made, and refined the lowest, which it also tried at 24 other places. Another learned potential climbed from 32 copies of the lowest tops. DFT tried 1 of the lowest paths, and a lower one may exist. Moves between sites and conformers are taken to be faster than the step. One calculator jumped between all these structures, which is the likely cause of any warning on its trajectory's energy.", "known_errors": ["Against 15 barriers of small molecules on Ru, Rh, Ir and NiAl, derived from measurements (three are those of functionals that match molecular beams, one of them RPBE), the mean absolute error was 0.41 eV (46% of the mean size) in rev-vdW-DF2, 0.50 (55%) in r²SCAN+rVV10, 0.35 (39%) in optB88-vdW and 0.16 (18%) in RPBE. On average rev-vdW-DF2 put the 7 from the gas 0.56 eV (77%) too low, the 5 splittings on the surface 0.29 eV (31%) too low and the 3 recombinations 0.28 eV (22%) too high. In rev-vdW-DF2, 29 differences between them of over 0.2 eV (0.87 on average) were 58% off, and 86% had the right sign. So rev-vdW-DF2 missed our pass mark (0.2 eV and 25%, with differences under 50% off and 85% right in sign). RPBE met it. Trends between faces are barely tested. No measured case had a halogen, a precursor or a large ligand, or was on Mo or a silicide.", "In all 26 whole reactions that were checked against tabulated enthalpies (of metal halides, carbonyls and RuO₄), all four methods put the way from the gaseous precursor to the film too far uphill, by a mean 1.6 to 1.9 eV a molecule (47% to 57% of the mean size). Their spread doesn't show this error, and how it's shared among the steps is unknown.", "A random 162 steps were searched again on PET-MAD alone, about three times as hard and from another seed. In rev-vdW-DF2 its top was over 0.1 eV lower (about 14% of a typical barrier) in 24, and that much higher in 11. Only 10 of the lower ones were converged saddles that lead to the products, and those were at most 0.5 eV lower.", "As a test of the program alone, VASP made r²SCAN+rVV10 single points on the same structures for 1099 steps of smaller fragments without spin. Its barriers differed from our DFT code's by a mean 0.004 eV (0.6% of their mean size), and by at most 0.03."], "outcome": "The top is a saddle that was converged on DFT's forces, with a negative curvature along its mode. DFT relaxations from its two sides gave the structures before and after it. Those could stop at 0.05 eV/Å, so either may be a shelf and no true minimum.", "top_above_the_reactants_eV": {"rev-vdW-DF2": 0.37, "r²SCAN+rVV10": 0.36, "optB88-vdW": 0.31, "RPBE": 0.38, "range": "0.07 eV, 20% of their mean size (0.06 eV without RPBE)"}, "reaction_energy_eV": {"rev-vdW-DF2": -0.12, "r²SCAN+rVV10": -0.06, "optB88-vdW": -0.25, "RPBE": -0.51, "range": "0.45 eV, 191% of their mean size (0.19 eV without RPBE)", "signs": "agree"}, "rates": {"about": "By transition-state theory, at kT/h over the highest in free energy of the top and the two sides, with no tunnelling, diffusion or count of equivalent paths. Where two fragments meet, a constant is per site, and is to be multiplied by both coverages. The adsorbate's atoms vibrate harmonically on a rigid slab, with imaginary modes and those under 50 cm⁻¹ raised to that, which understates the entropy of what is loosely bound.", "°C": [200, 300, 400], "forward": {"rev-vdW-DF2_zero_point_change_to_the_top_eV": 0.0, "rev-vdW-DF2_prefactor_over_the_top_at_300_°C_per_s": "9.5e+12", "log10_rate_constant_per_s": {"rev-vdW-DF2": [9.0, 9.7, 10.2], "r²SCAN+rVV10": [9.1, 9.8, 10.3], "optB88-vdW": [9.6, 10.2, 10.7], "RPBE": [8.9, 9.6, 10.1], "range": [0.7, 0.6, 0.6], "range_without_RPBE": [0.6, 0.5, 0.5]}}, "backward": {"rev-vdW-DF2_zero_point_change_to_the_top_eV": -0.03, "rev-vdW-DF2_prefactor_over_the_top_at_300_°C_per_s": "6.4e+11", "log10_rate_constant_per_s": {"rev-vdW-DF2": [7.0, 7.8, 8.4], "r²SCAN+rVV10": [7.7, 8.4, 9.0], "optB88-vdW": [6.2, 7.2, 7.9], "RPBE": [2.7, 4.3, 5.4], "range": [5.0, 4.1, 3.6], "range_without_RPBE": [1.5, 1.2, 1.1]}}}, "in_rev-vdW-DF2": {"apart": {"Al(C2H5)3*": "Al to 1 Al and 2 Rh; C to 1 Rh", "RhCl(CO)2*": "Rh to 1 Al and 2 Rh; C to 1 Rh (×2); Cl to 1 Al and 1 Rh", "Al(C2H5)3Cl*": "C to 1 Rh; Cl to 1 Rh", "Rh(CO)2*": "Rh to 2 Al and 2 Rh; C to 1 Rh (×2)"}, "along_the_path": {"before": {"eV_against_the_top_on_the_structures_mesh": -0.11, "parting_Rh23–Cl28_Å": 2.53, "forming_Al1–Cl28_Å": 4.53, "bonded": "Al to 1 Al and 2 Rh; C to 1 Rh (×2); Rh to 2 Al and 1 Rh; Cl to 1 Al and 2 Rh"}, "top": {"eV_against_the_top_on_the_structures_mesh": 0.0, "parting_Rh23–Cl28_Å": 2.94, "forming_Al1–Cl28_Å": 3.26, "bonded": "Al to 1 Al and 2 Rh; C to 1 Rh (×2); Rh to 2 Al and 2 Rh; Cl to 1 Al and 1 Rh"}, "after": {"eV_against_the_top_on_the_structures_mesh": -0.5, "parting_Rh23–Cl28_Å": 3.95, "forming_Al1–Cl28_Å": 2.82, "bonded": "Al to 1 Al and 1 Rh; C to 1 Rh (×3); Rh to 2 Al and 2 Rh; Cl to 1 Al and 1 Rh"}}, "at_the_top": {"bonds_to_the_slab_Å": {"Al1–Rh(s)": [2.58, 2.97], "Al1–Al(s)": [2.83], "C16–Rh(s)": [2.27], "Rh23–Al(s)": [2.38, 2.5], "Rh23–Rh(s)": [2.74, 3.03], "C26–Rh(s)": [2.15], "Cl28–Rh(s)": [2.5], "Cl28–Al(s)": [2.51]}, "own_bonds_Å": {"Al1–C2": 2.01, "C2–C5": 1.53, "Al1–C9": 2.01, "C9–C12": 1.54, "Al1–C16": 2.43, "Al1–H17": 2.02, "C16–C19": 1.53, "Rh23–C24": 1.9, "C24–O25": 1.15, "Rh23–C26": 1.96, "C26–O27": 1.18}, "bader_charge_e": -1.27, "bader_charges_e": {"Al1": 2.05, "C2": -0.63, "C5": 0.04, "C9": -0.65, "C12": 0.03, "C16": -0.31, "C19": 0.02, "Rh23": -0.46, "C24": 0.93, "O25": -1.11, "C26": 0.82, "O27": -1.1, "Cl28": -0.62}, "work_function_eV": {"clean": 5.02, "with_it": 4.97}, "d_band_centre_of_the_bonded_atoms_when_clean_eV": -1.62, "largest_move_of_a_slab_atom_Å": 0.28, "wavenumbers_cm-1": "29i 35 40 49 57 71 76 84 85 93 109 113 121 125 141 152 153 162 178 181 215 218 228 233 242 250 277 288 330 352 378 381 399 428 443 478 551 574 610 656 885 905 912 929 949 949 969 993 1004 1158 1171 1172 1188 1208 1229 1340 1355 1357 1362 1379 1395 1425 1436 1444 1448 1454 1460 1820 1981 2680 2736 2781 2826 2869 2903 2919 2922 2924 2930 2984 2986 2991 3010 3052", "structure_Å": "Al1 0.00 0.00 2.24; C2 1.48 -0.54 3.49; H3 2.43 -0.38 2.96; H4 1.44 0.27 4.25; C5 1.54 -1.88 4.22; H6 0.59 -2.14 4.71; H7 2.32 -1.87 5.01; H8 1.79 -2.70 3.54; C9 -1.88 0.08 2.95; H10 -2.63 -0.29 2.23; H11 -2.15 1.15 3.08; C12 -2.04 -0.70 4.27; H13 -3.06 -0.60 4.67; H14 -1.34 -0.35 5.04; H15 -1.85 -1.77 4.12; C16 0.80 2.29 2.10; H17 0.18 1.88 2.95; H18 0.25 3.26 2.03; C19 2.20 2.58 2.66; H20 2.15 3.17 3.59; H21 2.80 3.20 1.96; H22 2.77 1.67 2.87; Rh23 -3.19 -3.89 1.80; C24 -3.21 -5.26 3.11; O25 -3.27 -6.14 3.86; C26 -4.49 -2.46 2.07; O27 -5.16 -1.95 2.90; Cl28 -0.34 -3.23 1.99; Al(s) 0.71 -1.38 -0.13; Rh(s) 0.71 1.24 0.09; Rh(s) -1.75 -0.44 -0.11; Al(s) -1.75 -3.06 -0.07; Al(s) -4.31 -4.91 -0.04; Rh(s) -1.80 -5.72 -0.19; Rh(s) -4.27 -2.17 -0.04; Rh(s) 0.69 -4.04 -0.15"}}, "notes": ["Whatever has over nine atoms other than H is in a wider cell than the rest. Each energy is taken against its own cell's clean slab."], "run_times": ["a search for a fragment's poses with the learned potential PET-MAD (134 atoms): 1,546 s on 16 vCPUs (AMD EPYC).", "a search for a step's saddles with the learned potential PET-MAD (140 atoms): 5,609 s on 16 vCPUs (AMD EPYC).", "rev-vdW-DF2 search for a saddle and its ends in our DFT code, with the learned potential PET-MAD choosing the steps, 2 runs (140 atoms): 746 to 6,310 s each on 16 vCPUs (AMD EPYC).", "rev-vdW-DF2 relaxation of a slab in our DFT code (112 atoms): 67 s on 16 vCPUs (AMD EPYC).", "rev-vdW-DF2 single point on a slab in our DFT code, with a search for lower electronic states, 3 runs (112 to 140 atoms): 44 to 496 s each on 16 vCPUs (AMD EPYC).", "r²SCAN+rVV10 single point on a slab in our DFT code, with a search for lower electronic states, 2 runs (112 to 140 atoms): 207 to 288 s each on 16 vCPUs (AMD EPYC, Intel Xeon).", "optB88-vdW single point on a slab in our DFT code, with a search for lower electronic states, 2 runs (112 to 140 atoms): 58 to 123 s each on 16 vCPUs (AMD EPYC, Intel Xeon).", "RPBE single point on a slab in our DFT code, with a search for lower electronic states, 2 runs (112 to 140 atoms): 45 to 63 s each on 16 vCPUs (AMD EPYC).", "searches for saddles and their ends with a learned potential, and not DFT (140 atoms): 58 s on one shared H100.", "rev-vdW-DF2 force constants of an adsorbate by finite differences in our DFT code, 5 runs (140 atoms): 1,070 to 3,969 s each on 16 vCPUs (AMD EPYC, Intel Xeon)."]}